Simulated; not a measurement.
{"film": "amorphous In–Ga–Zn oxide (In:Ga:Zn = 1:3:6)", "defect": "one added H", "method": "Plane-wave PAW DFT in VASP 6.6.1, with the potentials In_d, Ga_d_GW, Zn, O and H, at 450 eV, in a periodic amorphous cell of about 72 metal atoms, made self-consistent at the one k-point (¼, ¼, ¼). Each run begins with a rough one in PBEsol, which in a charged cell gives a BRMIX warning, as it starts from neutral atoms. Every run is a single point at a structure that r²SCAN relaxed in our DFT code, in a cell that a learned potential had quenched. A defect's structure is a minimum from a search about one site. It needn't be the lowest there, nor its charge the stable one. The cell has one defect for about 100 O, and a uniform background cancels any charge. Its O are matched to the perfect film's by the least movement, which also names any vacant site, and a distance from the defect is from the nearest of that site and its H. The O K edge is the absorption of X-rays by one O's 1s electron, in the dipole approximation, as the mean of three polarisations. The cell is made self-consistent, without spin, with a whole 1s electron or half of one taken from that O and from the cell, in the meta-GGA r²SCAN or LAK. With that density held, the empty levels are found at four special k-points. A line's energy is its level, plus the cost in total energy of the whole hole in the same functional, plus one constant for each method, which puts crystalline ZnO's highest peak at 537.6 eV, the median of seven published spectra, which span 1.1 eV. Lines are Gaussians, 1 eV wide at half height, and there are no vibrations or excitations of a second electron. Everything is for 528 to 548 eV. The edge is where the cross-section first reaches 0.25 Mb, the mean energy is weighted by it, and a peak is a maximum that stands out by 3% of the highest. An initial-state shift is the depth of r²SCAN's 1s level with no hole, less the mean in the perfect cell. For that, the levels of the half of the atoms that lie furthest from the defect are aligned with the perfect cell's. The O is the hydroxyl's, or at a vacancy the one within 4 Å whose level the vacancy changes most, up or down. It's compared with the O at the same site of the perfect film. A film's spectrum would be the mean over all its O. The initial-state shifts aren't corrected for the charged defect's periodic images or background. In, Ga and Zn count as bonded to O within 2.65, 2.35 and 2.5 Å, and to H within 2.45, 2.2 and 2.25, and H to O within 1.3.", "film's_making": "The film is modelled by 8 cubic, periodic and stoichiometric cells of 154 atoms, with no surface and no hydrogen of their own. A learned potential cooled each from a melt, at 10 K/ps from 1,900 to 700 K, at no pressure. r²SCAN relaxed the cells to zero pressure, though a cube keeps a shear stress of about 1 GPa, and aged them: it put a vacancy (neutral, and +2) or a proton at each O, or a hydride beside each metal atom, relaxed, undid that and relaxed again, and kept any form that was over 0.04 eV lower with no O–O or metal–metal bond. A wider search can still find lower ones. A sputtered or ALD film isn't made so, and its structure may differ.", "known_errors": "At three sites in r²SCAN with a whole hole, a 3×3×3 mesh in place of the four k-points changed the cross-section by 1% on average, and moved the edge and peaks by at most 0.1 eV, though a faint peak can come or go. No larger cell was tried, and no second code has repeated a spectrum.", "lab_check": "Six measured peaks of crystalline β-Ga₂O₃, In₂O₃ and Mg(OH)₂ were compared with our nearest ones. On the scale that we had fixed beforehand, from the highest peaks of ZnO and MgO, r²SCAN's with a whole hole were 1.0 eV off on average, or 30% of the peaks' spacing, which misses our bar of 15%. That matched different peaks of MgO, so after seeing the spectra we set the scale here on ZnO alone. On it the miss is 0.5 eV (15%) with a whole hole in either functional, which is no fresh test. Half a hole does as well on the oxides, but gives no separate first peak in the hydroxide. The heights weren't checked, and we found no measured spectrum of a film like these or of a defect.", "series": "O K edges: added H atoms in amorphous In–Ga–Zn oxide (In:Ga:Zn = 1:3:6)", "cell": {"name": "cell 2, site 124", "atoms_with_no_defect": "In7 Ga21 Zn42 O84", "side_Å": 12.38, "film's_density_g/cm³": 5.44}, "charge": "+1", "hydrogen_is": "a hydroxyl", "atoms_within_4_Å_of_the_defect_or_described_below,_by_their_numbers_in_this_cell,_xyz_in_Å": "H 154: 0.00 0.00 0.00; O 133: 0.03 0.63 0.75; O 150: -0.33 -0.78 -1.49; Zn 45: -0.61 1.06 -2.02; Ga 9: 1.76 0.80 1.39; Ga 11: -1.93 1.10 1.06; Ga 25: 1.33 -1.53 -1.46; O 122: 2.31 -1.05 0.07; Zn 52: -1.72 -1.87 -0.51; O 113: -1.73 1.99 -0.67; O 106: -2.50 -0.70 0.82; O 124: -0.08 -2.73 0.97; Zn 51: 1.61 -2.08 1.62; O 149: 0.88 2.50 -1.81; O 81: 2.88 1.67 0.23; O 107: 1.77 -0.49 2.80; O 148: -1.53 1.37 2.82; Zn 44: 0.09 0.55 3.63; O 76: 1.49 2.05 2.80; In 1: -0.42 3.75 -0.52; O 112: 1.15 -3.35 -1.70; Ga 18: -2.76 -1.54 2.44", "about_this_form": ["The film doesn't go back once this defect is undone, so its changes include a lasting rearrangement."], "O": "atom 133", "is": "a hydroxyl's O", "neighbours_(and_how_many_O_each_metal_has)": "Ga at 1.85 Å (5 O), Ga at 2.04 Å (5 O); H at 0.982 Å", "from_the_defect_Å": 0.98, "in_the_perfect_film": "Ga at 1.92 Å (5 O), Zn at 1.96 Å (4 O), Zn at 1.97 Å (5 O), Zn at 2.09 Å (5 O)", "moved_from_there_Å": 2.88, "initial-state_shift_in_r²SCAN_eV": 0.36, "of_which_the_change_from_the_perfect_film_eV": 0.44, "absorption_in_the_perfect_film": {"cross-section_in_Mb_at_every_0.5_eV_from_528_eV": {"r²SCAN, whole hole": "0.00 0.00 0.00 0.00 0.00 0.01 0.03 0.11 0.25 0.42 0.57 0.70 0.80 0.84 0.81 0.82 0.92 1.04 1.00 0.84 0.76 0.72 0.65 0.61 0.57 0.52 0.48 0.48 0.53 0.54 0.53 0.49 0.46 0.42 0.36 0.34 0.36 0.38 0.37 0.35 0.34", "r²SCAN, half a hole": "0.00 0.00 0.00 0.00 0.00 0.02 0.06 0.14 0.26 0.41 0.57 0.73 0.79 0.76 0.73 0.81 0.99 1.15 1.13 1.02 0.93 0.88 0.86 0.81 0.73 0.63 0.61 0.66 0.67 0.66 0.67 0.64 0.59 0.49 0.43 0.43 0.45 0.45 0.42 0.40 0.40", "LAK, whole hole": "0.00 0.00 0.00 0.00 0.00 0.01 0.05 0.14 0.28 0.42 0.55 0.66 0.78 0.83 0.81 0.85 0.93 0.99 0.93 0.79 0.73 0.68 0.61 0.58 0.54 0.50 0.46 0.47 0.51 0.52 0.49 0.46 0.44 0.42 0.37 0.34 0.36 0.38 0.37 0.35 0.33"}, "peaks_in_eV_(and_Mb)": {"r²SCAN, whole hole": "534.4 (0.85), 536.6 (1.06), 542.4 (0.54), 546.6 (0.38)", "r²SCAN, half a hole": "534.0 (0.79), 536.7 (1.16), 541.8 (0.67)", "LAK, whole hole": "536.5 (0.99), 542.3 (0.52), 546.5 (0.38)"}, "edge_eV": {"r²SCAN, whole hole": 532.01, "r²SCAN, half a hole": 531.95, "LAK, whole hole": 531.89}, "mean_energy_eV": {"r²SCAN, whole hole": 538.84, "r²SCAN, half a hole": 539.15, "LAK, whole hole": 538.81}}, "absorption_with_the_defect": {"cross-section_in_Mb_at_every_0.5_eV_from_528_eV": {"r²SCAN, whole hole": "0.00 0.00 0.00 0.00 0.00 0.00 0.00 0.00 0.01 0.03 0.06 0.13 0.24 0.35 0.44 0.59 0.82 0.97 1.01 1.11 1.40 1.49 1.34 1.29 1.14 0.92 0.76 0.68 0.58 0.45 0.38 0.39 0.40 0.41 0.41 0.37 0.36 0.33 0.31 0.29 0.30", "r²SCAN, half a hole": "0.00 0.00 0.00 0.00 0.00 0.00 0.00 0.01 0.02 0.04 0.08 0.14 0.21 0.25 0.32 0.45 0.62 0.72 0.72 0.67 0.73 0.90 1.22 1.65 1.79 1.54 1.28 1.11 0.92 0.70 0.62 0.59 0.57 0.59 0.56 0.51 0.46 0.40 0.36 0.36 0.37", "LAK, whole hole": "0.00 0.00 0.00 0.00 0.00 0.00 0.00 0.00 0.01 0.02 0.06 0.12 0.21 0.32 0.42 0.56 0.77 0.95 1.06 1.13 1.35 1.47 1.30 1.25 1.14 0.91 0.73 0.66 0.59 0.48 0.39 0.38 0.40 0.41 0.41 0.37 0.35 0.33 0.30 0.28 0.29"}, "peaks_in_eV_(and_Mb)": {"r²SCAN, whole hole": "538.3 (1.51)", "r²SCAN, half a hole": "536.7 (0.73), 539.9 (1.80)", "LAK, whole hole": "538.4 (1.47)"}, "edge_eV": {"r²SCAN, whole hole": 534.04, "r²SCAN, half a hole": 534.5, "LAK, whole hole": 534.18}, "mean_energy_eV": {"r²SCAN, whole hole": 539.75, "r²SCAN, half a hole": 540.56, "LAK, whole hole": 539.8}}, "change_from_the_perfect_film_eV": {"edge": {"r²SCAN, whole hole": 2.03, "r²SCAN, half a hole": 2.55, "LAK, whole hole": 2.3}, "mean energy": {"r²SCAN, whole hole": 0.91, "r²SCAN, half a hole": 1.41, "LAK, whole hole": 0.98}}, "run_times": ["r²SCAN ground state, with core levels and field gradients, in VASP, 2 runs (154 to 155 atoms): 357 to 486 s each on 16 vCPUs (AMD EPYC, Intel Xeon).", "r²SCAN single point with a core hole, and its absorption at that density, in VASP, 2 runs (154 to 155 atoms): 1,674 to 1,712 s each on 16 vCPUs (AMD EPYC).", "r²SCAN single point with half a core hole, and its absorption at that density, in VASP, 2 runs (154 to 155 atoms): 1,212 to 1,606 s each on 16 vCPUs (AMD EPYC).", "LAK single point with a core hole, and its absorption at that density, in VASP, 2 runs (154 to 155 atoms): 1,411 to 1,659 s each on 16 vCPUs (AMD EPYC, Intel Xeon).", "LAK ground state, with core levels and field gradients, in VASP, 2 runs (154 to 155 atoms): 565 to 586 s each on 16 vCPUs (AMD EPYC, Intel Xeon)."]}